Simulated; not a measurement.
{"material": "amorphous Hf₀.₉Zr₀.₁O₂ on Si", "family": "amorphous insulators on silicon, germanium and other cubic channels", "design": {"channel": "Si", "host": "Hf", "guest": "Zr", "share": 0.1, "nitrogen": 0}, "what": "one cell of amorphous Hf₀.₉Zr₀.₁O₂", "formula": "Hf30Zr3O66", "method": "Quenched from the melt with the learned potential PET-MAD, which also gave the vibrations, and relaxed with its cell in r²SCAN (our DFT code). The gap with vibrations is from one snapshot, so its difference from the gap at rest is noisy. A gap is at Γ. It passes over one filled level for every 20 anions, and up to as many empty ones that are spread over fewer than ten atoms. The optical permittivity is from r²SCAN in VASP.", "check_against_measurements": {"summary": "This method failed its check, against internal photoemission from one group on 12 channels and photoemission from seven groups on silicon. Between channels, a change in the insulator's conduction edge over the channel's valence edge was 0.68 eV off (root mean square), where 0.5 was allowed and predicting no change gives 0.70. A change of insulator was 0.69 eV off for electrons, against 0.64, and 0.87 for holes, against 0.92. Without silica, both were about twice as far off as predicting no change. Against internal photoemission, the conduction edges of insulators other than silica lay 0.5 eV too low on silicon, on average, and 0.5 eV too high on germanium. Barriers for holes were 0.7 eV too high on average, and Al₂O₃'s and HfO₂'s on silicon 0.9 to 2.3 eV too high. Nine of the alloy channels weren't compared, SiGe among them. The channel's gap, which the barrier for electrons subtracts, is unchecked, as are the density, the permittivity and the bonds.", "properties": {}}, "caveats": ["By our own rule, a cell is partly crystallised if its cations' strongest Bragg peak is over half a perfect crystal's. Glassy ones have 0.15 to 0.4 of it, and some lie between.", "The hybrid's gaps of these glasses can miss those of real films by about 2 eV either way. Silica's is 9.9 eV against a measured 8.9 (Afanas'ev and Stesmans, 2000)."], "quench_ps": 14.4, "partly_crystallised": false, "density_g_cm3": 8.118, "optical_permittivity_zz": 3.935, "gap_ev": {"r2scan": 4.618, "hse06": 5.693, "dielectric_dependent_pbe0": 6.49, "dielectric_dependent_pbe0_with_vibrations": 5.868}, "cations": {"Hf": {"anions_around": 6.333, "median_bond_angstrom": 2.091}, "Zr": {"anions_around": 7.0, "median_bond_angstrom": 2.165}}, "largest_force_left_ev_angstrom": 0.052, "structure_from_learned_potential": {"lattice_angstrom": [[11.136, 0.0, 0.0], [0.0, 11.136, 0.0], [0.0, 0.0, 11.136]], "sites_fractional": [["Hf", 0.7249, 0.9536, 0.4769], ["O", 0.2515, 0.2614, 0.3613], ["O", 0.1896, 0.0703, 0.9779], ["O", 0.0885, 0.7425, 0.1981], ["Hf", 0.8036, 0.1969, 0.3365], ["Hf", 0.9333, 0.46, 0.4263], ["Hf", 0.4016, 0.3316, 0.7815], ["Hf", 0.1199, 0.2624, 0.6362], ["O", 0.9826, 0.1805, 0.9612], ["O", 0.509, 0.663, 0.9492], ["O", 0.6894, 0.0283, 0.0095], ["Hf", 0.8039, 0.5415, 0.7021], ["O", 0.5318, 0.8857, 0.1532], ["O", 0.5599, 0.8458, 0.8363], ["O", 0.2965, 0.833, 0.8887], ["Hf", 0.0154, 0.573, 0.1707], ["Hf", 0.5572, 0.0171, 0.7855], ["O", 0.9233, 0.4834, 0.8304], ["Hf", 0.7217, 0.9114, 0.155], ["O", 0.9583, 0.1698, 0.6879], ["O", 0.6972, 0.1272, 0.7358], ["O", 0.5168, 0.2251, 0.8762], ["O", 0.7715, 0.289, 0.9524], ["O", 0.3918, 0.4437, 0.1894], ["O", 0.1351, 0.0482, 0.2186], ["Hf", 0.0207, 0.0293, 0.0832], ["O", 0.2947, 0.8976, 0.1096], ["O", 0.1326, 0.1191, 0.5275], ["Hf", 0.9888, 0.9999, 0.5841], ["Hf", 0.3945, 0.8339, 0.2642], ["Hf", 0.6802, 0.246, 0.6049], ["O", 0.4581, 0.4997, 0.8008], ["O", 0.847, 0.8938, 0.591], ["O", 0.4068, 0.469, 0.4621], ["Hf", 0.1002, 0.5086, 0.9129], ["Hf", 0.4493, 0.8337, 0.9916], ["O", 0.0558, 0.9166, 0.4265], ["Hf", 0.6242, 0.1911, 0.019], ["O", 0.5113, 0.2919, 0.6297], ["O", 0.3917, 0.1016, 0.4796], ["Hf", 0.2104, 0.043, 0.383], ["O", 0.1095, 0.9477, 0.7071], ["O", 0.5752, 0.477, 0.0619], ["O", 0.5165, 0.2811, 0.3593], ["O", 0.8999, 0.3488, 0.2801], ["Zr", 0.3797, 0.5406, 0.016], ["Hf", 0.3809, 0.2936, 0.4864], ["O", 0.8452, 0.5075, 0.0988], ["O", 0.0458, 0.3852, 0.0442], ["O", 0.6971, 0.2868, 0.1758], ["O", 0.6337, 0.5223, 0.3431], ["O", 0.5353, 0.9214, 0.3961], ["Hf", 0.2278, 0.3821, 0.2258], ["O", 0.0671, 0.8894, 0.9786], ["O", 0.6355, 0.58, 0.6268], ["Hf", 0.896, 0.2867, 0.8152], ["Hf", 0.9581, 0.8119, 0.3139], ["O", 0.0229, 0.6444, 0.9953], ["O", 0.3632, 0.0326, 0.269], ["O", 0.7143, 0.6314, 0.8372], ["O", 0.3893, 0.9933, 0.7068], ["O", 0.901, 0.148, 0.1786], ["O", 0.3597, 0.7012, 0.1078], ["O", 0.7689, 0.366, 0.7097], ["O", 0.435, 0.0198, 0.9496], ["O", 0.2505, 0.1801, 0.7929], ["Hf", 0.1762, 0.759, 0.0246], ["O", 0.4552, 0.7331, 0.611], ["Hf", 0.4303, 0.9057, 0.5487], ["Hf", 0.7085, 0.5925, 0.015], ["O", 0.2947, 0.8826, 0.4214], ["Hf", 0.5669, 0.4068, 0.2343], ["O", 0.0914, 0.4701, 0.3055], ["Hf", 0.1612, 0.2454, 0.9424], ["O", 0.2391, 0.6197, 0.9007], ["O", 0.2845, 0.3411, 0.6347], ["O", 0.7765, 0.8453, 0.3389], ["Hf", 0.3332, 0.0787, 0.0973], ["O", 0.282, 0.3893, 0.9191], ["O", 0.7906, 0.3266, 0.4724], ["Hf", 0.2388, 0.9865, 0.8151], ["O", 0.8727, 0.0749, 0.4469], ["O", 0.9254, 0.6308, 0.3205], ["O", 0.4479, 0.6952, 0.3503], ["O", 0.4916, 0.1714, 0.1436], ["O", 0.7189, 0.7451, 0.0905], ["O", 0.5971, 0.9454, 0.6177], ["O", 0.9083, 0.9088, 0.1642], ["Hf", 0.5402, 0.6618, 0.7631], ["O", 0.0779, 0.3403, 0.8035], ["O", 0.0429, 0.3772, 0.5354], ["Hf", 0.5216, 0.1015, 0.3269], ["O", 0.1963, 0.5295, 0.1021], ["O", 0.6895, 0.0591, 0.2646], ["Zr", 0.5237, 0.5937, 0.4695], ["O", 0.2424, 0.2444, 0.1087], ["O", 0.6536, 0.1301, 0.467], ["Zr", 0.8837, 0.3121, 0.0998], ["O", 0.8901, 0.5752, 0.5579]]}, "structure_after_r2scan": {"lattice_angstrom": [[10.97, 0.252, -0.154], [0.252, 11.578, -0.269], [-0.154, -0.269, 10.78]], "sites_fractional": [["Hf", 0.7266, 0.9685, 0.4827], ["O", 0.229, 0.3445, 0.3716], ["O", 0.175, 0.0619, 0.9657], ["O", 0.0789, 0.7614, 0.2025], ["Hf", 0.7897, 0.2007, 0.332], ["Hf", 0.8834, 0.4881, 0.3929], ["Hf", 0.3858, 0.3034, 0.7916], ["Hf", 0.0862, 0.291, 0.6176], ["O", 0.9724, 0.174, 0.9612], ["O", 0.5187, 0.6566, 0.943], ["O", 0.689, 0.0307, 0.9855], ["Hf", 0.8491, 0.5067, 0.6907], ["O", 0.5395, 0.8768, 0.1481], ["O", 0.5798, 0.8534, 0.8679], ["O", 0.2845, 0.8281, 0.8783], ["Hf", 0.0108, 0.6027, 0.1715], ["Hf", 0.5731, 0.0067, 0.8065], ["O", 0.9973, 0.5611, 0.7635], ["Hf", 0.7224, 0.9145, 0.1426], ["O", 0.9725, 0.157, 0.6833], ["O", 0.7087, 0.1302, 0.7304], ["O", 0.5143, 0.2, 0.8851], ["O", 0.7542, 0.2785, 0.9639], ["O", 0.3825, 0.4238, 0.1744], ["O", 0.1484, 0.0558, 0.217], ["Hf", 0.0154, 0.0358, 0.0885], ["O", 0.2921, 0.8791, 0.1096], ["O", 0.1214, 0.1429, 0.5062], ["Hf", 0.0074, 0.0114, 0.5676], ["Hf", 0.4181, 0.825, 0.2705], ["Hf", 0.6643, 0.2801, 0.6021], ["O", 0.4551, 0.4618, 0.8401], ["O", 0.8879, 0.8829, 0.5308], ["O", 0.4674, 0.4843, 0.4278], ["Hf", 0.108, 0.5099, 0.9014], ["Hf", 0.445, 0.8225, 0.9829], ["O", 0.0815, 0.9293, 0.4124], ["Hf", 0.6165, 0.183, 0.0468], ["O", 0.487, 0.2871, 0.6357], ["O", 0.3607, 0.1514, 0.4516], ["Hf", 0.2253, 0.0334, 0.391], ["O", 0.1317, 0.9512, 0.6853], ["O", 0.5747, 0.5019, 0.0928], ["O", 0.5134, 0.283, 0.3607], ["O", 0.8919, 0.3385, 0.2881], ["Zr", 0.3823, 0.5404, 0.0297], ["Hf", 0.3714, 0.3302, 0.479], ["O", 0.8471, 0.5076, 0.1061], ["O", 0.0489, 0.3829, 0.0442], ["O", 0.6797, 0.299, 0.1862], ["O", 0.6904, 0.5221, 0.3302], ["O", 0.5454, 0.9453, 0.4133], ["Hf", 0.2006, 0.391, 0.2011], ["O", 0.0412, 0.8909, 0.9796], ["O", 0.6232, 0.4744, 0.635], ["Hf", 0.8491, 0.2033, 0.8139], ["Hf", 0.9456, 0.8321, 0.3329], ["O", 0.0199, 0.6446, 0.9915], ["O", 0.3709, 0.0077, 0.2701], ["O", 0.7306, 0.5703, 0.8402], ["O", 0.4125, 0.971, 0.6975], ["O", 0.891, 0.157, 0.1715], ["O", 0.393, 0.6911, 0.1385], ["O", 0.8003, 0.3417, 0.7232], ["O", 0.417, 0.0052, 0.9476], ["O", 0.2598, 0.1741, 0.795], ["Hf", 0.158, 0.7703, 0.0183], ["O", 0.5145, 0.6948, 0.638], ["Hf", 0.4753, 0.8554, 0.5562], ["Hf", 0.7068, 0.5964, 0.028], ["O", 0.3233, 0.8805, 0.4411], ["Hf", 0.555, 0.42, 0.2569], ["O", 0.0511, 0.4806, 0.2925], ["Hf", 0.1458, 0.2402, 0.9333], ["O", 0.2464, 0.6178, 0.9108], ["O", 0.2581, 0.349, 0.636], ["O", 0.757, 0.8679, 0.3261], ["Hf", 0.3148, 0.0666, 0.1011], ["O", 0.263, 0.3824, 0.9226], ["O", 0.7542, 0.336, 0.4631], ["Hf", 0.2598, 0.9854, 0.8054], ["O", 0.8683, 0.0836, 0.4432], ["O", 0.9127, 0.6597, 0.3285], ["O", 0.5137, 0.729, 0.4014], ["O", 0.4666, 0.1595, 0.1476], ["O", 0.7488, 0.7491, 0.0847], ["O", 0.6344, 0.9227, 0.6351], ["O", 0.9065, 0.9315, 0.1793], ["Hf", 0.5537, 0.5821, 0.7717], ["O", 0.0543, 0.3396, 0.7996], ["O", 0.9713, 0.4154, 0.55], ["Hf", 0.5084, 0.1098, 0.3354], ["O", 0.1929, 0.5469, 0.1186], ["O", 0.6743, 0.0792, 0.2369], ["Zr", 0.6017, 0.5896, 0.4829], ["O", 0.2279, 0.2344, 0.1069], ["O", 0.6484, 0.1379, 0.4769], ["Zr", 0.8817, 0.3214, 0.099], ["O", 0.7957, 0.5897, 0.541]]}, "run_times": ["r²SCAN and HSE06 on the channel's crystal in our DFT code (8 atoms): 26 s on 16 vCPUs (Intel Xeon).", "melt, quench and vibrations of the glass with PET-MAD, 6 runs (99 atoms): 1,699 to 2,197 s each on 4 vCPUs (AMD EPYC).", "r²SCAN relaxation of the glass in our DFT code, 6 runs (99 atoms): 256 to 1,039 s each on 16 vCPUs (AMD EPYC, Intel Xeon).", "levels of the glass in our DFT code, once with HSE06 and twice with dielectric-dependent PBE0, 6 runs (99 atoms): 452 to 1,726 s each on 16 vCPUs (AMD EPYC, Intel Xeon).", "melt and quench of the insulator on the channel with PET-MAD, 10 runs (215 atoms): 509 to 4,588 s each on 16 vCPUs (AMD EPYC, Intel Xeon).", "r²SCAN relaxation of the stack in our DFT code, 10 runs (215 atoms): 148 to 418 s each on 16 vCPUs (AMD EPYC, Intel Xeon)."]}